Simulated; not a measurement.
{"formula": "Au4ZnBi", "space_group": "P4/mmm", "property": "orbital make-up of the electronic states", "method": {"name": "r²SCAN, with Löwdin's projections of the states", "program": "our DFT code", "known_error": "In our tests on 61 crystals, our DFT code and VASP agreed within 0.05 eV on a centre and 1 point on a share nine times in ten, but another choice of orbitals often changes a share by 10 to 60% of itself, and typically moves a centre by 0.1 eV, or by 0.3 for an early metal's d and 0.7 for a metal's p."}, "notes": ["Our DFT code projects the states on free atoms' orbitals, made orthogonal by Löwdin's method, and our own script averages over energy, so counts and shares are approximate.", "A shell's centre is the mean energy of the middle 80% of its filled states, over all its element's atoms, and its marks are the means around their 10% and 90% points. Its count includes its share of the bonds, so a formally empty shell has one too.", "In our tests against measurement (in arXiv:1505.05245 and arXiv:2007.11150), r²SCAN put the d states of Zn and Cd 1.6 to 3.2 eV too high.", "Energies are from the Fermi level, and states are counted down to −12 eV, or −17 for Zn 3d, Bi 6s and Bi 6p. A shell may have gaps between its marks, so its centre is a mean and needn't be a level. Weight in a distant band can pull a mark far out, and the centre too.", "Densities of states are of both spins, and are converged to about 5%, except beside narrow peaks and in dips. Those at the Fermi level are averaged over about 0.1 eV, so beside a steep edge they take in its tail.", "These states are calculated without spin–orbit coupling, which would split Au 5d and Bi 6p."], "caution": "Some of these results are doubtful; see the notes after them.", "structure": {"cell": {"a": 3.287, "c": 10.567}, "sites": [["Au", "2g", 0, 0, 0.2961], ["Au", "2h", 0.5, 0.5, 0.1347], ["Zn", "1a", 0, 0, 0], ["Bi", "1d", 0.5, 0.5, 0.5]], "relaxed_in": "r²SCAN", "starting_structure": "a calculated one from the Alexandria database"}, "values": {"filled_shells": {"Au 5d": {"electrons_per_atom": 9.8, "centre_eV": -4.57, "lower_mark_eV": -6.3, "upper_mark_eV": -3.0}, "Zn 3d": {"electrons_per_atom": 10.0, "centre_eV": -7.88, "lower_mark_eV": -8.2, "upper_mark_eV": -6.8}, "Bi 6s": {"electrons_per_atom": 1.9, "centre_eV": -11.1, "lower_mark_eV": -13.3, "upper_mark_eV": -3.9}, "Bi 6p": {"electrons_per_atom": 3.2, "centre_eV": -3.82, "lower_mark_eV": -7.8, "upper_mark_eV": -0.7}}, "states_at_the_fermi_level_per_eV_per_atom": 0.29, "mean_states_per_eV_per_atom_in_ranges_from_the_fermi_level": {"−1.5 to 0 eV": 0.3, "−0.3 to 0 eV": 0.28, "0 to 0.3 eV": 0.3, "0 to 1.5 eV": 0.33}, "shares_at_the_fermi_level_percent": {"Bi 6p": 27, "Au 5d": 16, "Bi 6s": 1, "the rest": 56}, "states_at_the_fermi_level_per_eV_per_atom_of_its_element": {"Au 5d": 0.07, "Zn 3d": 0.007, "Bi 6s": 0.017, "Bi 6p": 0.48}}, "ground_state": {"method": "r²SCAN", "program": "our DFT code", "energy_above_hull_meV_per_atom": 100, "magnetic_order": "none"}, "notes_on_the_results": {"notes": ["Within 1.5 eV of the Fermi level the density of states, per eV and atom and averaged over about 0.1 eV, is highest (0.37) at the upper end of that range. Within 1.5 eV of the Fermi level it is lowest (0.24) at −0.40 eV.", "The rest of the states lies in shells that aren't named, such as most elements' outer s, or in no orbital, as between the atoms. At the Fermi level it is so large that the named shells are a poor description. Most metals' empty p shells aren't projected on, so their neighbours' counts and shares take in part of that weight."]}, "run_times": {"this_property": ["Our DFT code, r²SCAN single point with density of states (6 atoms, 484 k-points, 2,800-point k-mesh for the density of states): 60 s on 4 vCPUs (Intel Xeon)."]}}